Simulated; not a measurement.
{"formula": "Sb2S3", "space_group": "Pnma", "property": "the gap and the moments in a hybrid functional", "method": {"name": "a hybrid functional, starting from the crystal as relaxed in r²SCAN+rVV10", "program": "dft", "settings": {"hybrid": "r2SCAN0"}, "run_in": "r²SCAN0", "as_run": ["The DFT code calculated the crystal as relaxed in r²SCAN+rVV10, with no atom moved, in r²SCAN0, which has 25% exact exchange at every range, with the rest of exchange and correlation from r²SCAN."], "in_general": "Bands and any moments are made self-consistent in the hybrid from the ground state's magnetic order, with atoms held and without spin–orbit coupling. The less a crystal screens, the more exact exchange it needs. In our tests against 125 nonmagnetic solids' measured gaps, HSE06 was mostly nearer where PBE0 gave under 5 eV, which averaged 0.5 too wide. PBE0 was nearer above. Beyond 6.5 eV both fell short. The DFT code gives the levels and the moments, and our own scripts find the band edges among them."}, "notes": ["The DFT code calculated the crystal as relaxed in r²SCAN+rVV10, with no atom moved, in r²SCAN0, which has 25% exact exchange at every range, with the rest of exchange and correlation from r²SCAN."], "structure": {"cell": {"a": 11.479, "b": 3.842, "c": 11.214}, "sites": [["Sb", "4c", 0.0289, 0.25, 0.1732], ["Sb", "4c", 0.3526, 0.25, 0.965], ["S", "4c", 0.0496, 0.25, 0.6223], ["S", "4c", 0.2046, 0.25, 0.3091], ["S", "4c", 0.376, 0.25, 0.5608]], "relaxed_in": "r²SCAN+rVV10", "starting_structure": "a measured one from the Crystallography Open Database"}, "values": {"band_gap_by_r²SCAN0_in_eV": 2.56}, "notes_on_the_results": {"notes": ["Band gap (r²SCAN0): 2.56 eV, indirect, from Γ to the zone-boundary point k = (0, 0, 0.5). At their nearest, the two edges' k-points lie 0.28 Å⁻¹ apart. The least direct gap is 2.68 eV, at Γ. r²SCAN+rVV10's own gap is 1.47 eV, and its least direct gap is 1.60 eV. Here k is in the reciprocal axes of the conventional cell."]}, "run_times": {"this_calculation": ["r²SCAN0 single point with band energies (20 atoms, 32 k-points, bands at 1 k-point): 74 s on 32 vCPUs (AMD EPYC)."]}}